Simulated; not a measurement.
{"formula": "Ba4MnN4", "space_group": "P-1", "property": "relaxed structure and formation energy", "method": {"name": "r²SCAN", "program": "dft", "known_error": "On compounds other than oxides and halides in our tests, it missed measured formation enthalpies by 0.06 eV per atom and volumes by 1.6% on average. Its competing phases and elements may have used any of our builds. Put on one zero, their energies agreed within 0.13 meV per atom in nine of ten, but about one magnetic run in fifty ended in another state."}, "notes": ["A learned potential took the relaxation's first steps, and DFT finished it. No distortion of lower symmetry was looked for, except any that an order of spins or orbitals brings, so the crystal may be unstable against one.", "The hull is built from a list of measured and predicted phases of these elements, in the same method. Most of those were relaxed by a learned potential and then loosely by DFT, which in a few left the potential's cell as it was.", "In our tests the cohesive energies of 22 transition metals missed by 0.4 eV per atom on average, and a compound carries its elements' errors in proportion.", "A label such as Ba1 counts that element's sites, in the structure's order.", "The formation energy is relative to bcc Ba, antiferromagnetic δ-Mn (lower in r²SCAN than its usual form) and N₂ molecules.", "Our list of phases has no other structure of this formula, so none was compared.", "The relaxed crystal is itself among the listed phases, one from the Materials Project.", "Its gap is called direct or indirect in the zone of the magnetic cell, which is twice as large as the crystal's primitive cell and folds its bands.", "r²SCAN can choose the wrong magnetic order, or give one to a crystal that really has none."], "caution": "Some of these results are doubtful; see the notes after them.", "structure": {"cell": {"a": 6.377, "b": 7.14, "c": 9.307, "alpha": 104.04, "beta": 93.63, "gamma": 96.01}, "sites": [["Ba", "2i", 0.2392, 0.4165, 0.4368], ["Ba", "2i", 0.2368, 0.5173, 0.8933], ["Ba", "2i", 0.2506, 0.1109, 0.0833], ["Ba", "2i", 0.2585, 0.0264, 0.6274], ["Mn", "2i", 0.2034, 0.7768, 0.2617], ["N", "2i", 0.0305, 0.694, 0.3832], ["N", "2i", 0.0432, 0.7837, 0.0968], ["N", "2i", 0.3064, 0.0242, 0.3419], ["N", "2i", 0.3998, 0.6209, 0.2186]], "relaxed_in": "r²SCAN", "before_relaxation": {"source": "a calculated one from the Alexandria database", "space_group": "P-1", "cell": {"a": 6.441, "b": 7.39, "c": 9.416, "alpha": 104.87, "beta": 93.78, "gamma": 96.04}, "sites": [["Ba", "2i", 0.2338, 0.4255, 0.429], ["Ba", "2i", 0.2403, 0.5199, 0.8934], ["Ba", "2i", 0.2434, 0.1031, 0.089], ["Ba", "2i", 0.2647, 0.0271, 0.6279], ["Mn", "2i", 0.2009, 0.7744, 0.2612], ["N", "2i", 0.0324, 0.6982, 0.3805], ["N", "2i", 0.0479, 0.7732, 0.0976], ["N", "2i", 0.31, 0.0092, 0.3414], ["N", "2i", 0.3957, 0.6257, 0.2208]]}}, "values": {"formation_energy_eV_per_atom": -0.715, "energy_above_hull_meV_per_atom": 95, "cohesive_energy_eV_per_atom": 4.11, "band_gap_eV": 0.13, "gap_is_direct": false, "least_direct_gap_eV": 0.28, "density_g_per_cm3": 5.39, "volume_Å3_per_atom": 22.62, "magnetic_order": "antiferromagnetic", "kind_of_order_is_decided_in_this_method": false, "net_moment_μB_per_formula_unit": 0.0, "dimensions_of_bonding": 3, "is_polar": false, "nearest_neighbours_Å": {"Mn–N": 1.76, "Ba–N": 2.6}, "neighbours": {"Ba1": "4 N at 2.63 to 2.95 Å [BaN₄, all to one side, with angles of 63 to 158°]", "Ba2": "5 N at 2.67 to 3.02 Å", "Ba3": "4 N (3 at 2.60 to 2.72 and 1 at 3.56 Å), 1 Mn at 3.22 Å and 2 Ba at 3.49 and 3.50 Å [BaN₄, all to one side, with angles of 65 to 152°; 1 more N at 4.17 Å]", "Ba4": "6 N at 2.69 to 3.41 Å and 3 Mn (1 at 3.41, 1 at 3.50 and 1 at 3.56 Å) [1 more N at 3.62 Å]", "Mn": "4 N at 1.76 to 1.80 Å [MnN₄ tetrahedron, angles 104 to 114°]", "N1": "1 Mn at 1.79 Å and 5 Ba at 2.63 to 3.03 Å", "N2": "1 Mn at 1.80 Å and 5 Ba (4 at 2.60 to 2.79 and 1 at 3.41 Å)", "N3": "1 Mn at 1.78 Å and 4 Ba at 2.64 to 2.84 Å", "N4": "1 Mn at 1.76 Å and 5 Ba (4 at 2.78 to 3.14 and 1 at 3.56 Å)"}, "shortest_distances_of_other_pairs_Å": {"Ba–Ba": 3.44}, "lowest_mixture_of_other_formulas": [{"formula": "Ba5MnN5", "space_group": "C2/m", "share_of_atoms": 0.611, "formation_energy_eV_per_atom": -0.801, "structure_is_by_analogy": true}, {"formula": "Ba3MnN3", "space_group": "P6_3/m", "share_of_atoms": 0.389, "formation_energy_eV_per_atom": -0.825, "structure_is_from": "the Materials Project"}], "energy_above_that_mixture_meV_per_atom": 95}, "notes_on_the_results": {"notes": ["Through their 4 N, Ba1 and Ba3 each share edges with 3 Ba and 1 Mn, and corners with 9 Ba (Ba–N–Ba 76 to 169°) and 2 Mn. Through its 5 N, Ba2 shares a face with 1 Ba, edges with 3 Ba and 2 Mn, and corners with 11 Ba (Ba–N–Ba 76 to 169°) and 1 Mn. Through its 6 N, Ba4 shares a face with 1 Ba, edges with 3 Ba and 3 Mn, and corners with 13 Ba (Ba–N–Ba 84 to 167°). Through its 4 N, Mn shares edges with 7 Ba, and corners with 5 Ba.", "The magnetic order is undecided, since the lowest states are too close to rank with confidence.", "Calculated moments can open a gap as narrow as this crystal's in one that is really a metal, as r²SCAN's do in TaSe₂, though a real gap may also be wider."]}, "run_times": {"relaxation_and_ground_state": ["The learned potential PET-OMat, first guess at the structure, which DFT may not use (18 atoms): 10 s on 4 vCPUs (AMD EPYC).", "r²SCAN single point, 30 runs: from 8 s (18 atoms, 120 k-points, light settings) to 92 s (36 atoms, 60 k-points, spin-polarised, light settings) on 16 vCPUs, summing to 21 min.", "r²SCAN relaxation, 3 runs: from 31 s (18 atoms, 112 k-points, 6 steps) to 88 s (18 atoms, 100 k-points, spin-polarised, 7 steps) on 16 vCPUs, summing to 2.5 min.", "r²SCAN relaxation (36 atoms, 30 k-points, spin-polarised, 7 steps): 29 min on 32 vCPUs (Intel Xeon).", "r²SCAN single point, 2 runs (36 atoms, 64 k-points, spin-polarised): 13 to 17 min each on 32 vCPUs (Intel Xeon).", "r²SCAN single point with band energies, 4 runs (36 atoms, 64 k-points, spin-polarised): from 40 s (bands at 15 k-points) to 1.9 min (bands at 110 k-points) on 16 vCPUs (AMD EPYC), summing to 5.3 min.", "Together these used 39 vCPU-hours."]}}